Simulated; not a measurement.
{"formula": "NpCu4Al8", "space_group": "I4/mmm", "property": "magnetic ground state among collinear orders", "method": {"name": "r²SCAN", "program": "dft", "known_error": "On compounds of Ce, Yb and the actinides in our tests, it told rightly whether a magnet has a net moment or is an antiferromagnet in 29 of 41, and gave moments to 30 of 43 that have no magnetic order."}, "notes": ["The moments are spins alone, and a site's is that within a sphere whose radius is about 0.4 of its atom's shortest bond.", "The values with spin–orbit coupling rest on a further run, with no atom moved and the spins started along c. All the others leave it out.", "A partly filled 5f shell has several states in r²SCAN, and a calculation can end in one that is up to 0.1 eV per atom above the lowest, with another gap and another ranking of the magnetic orders. In our tests, r²SCAN's volumes for metals with moments on uranium, plutonium or americium ran from 6% too small to 15% too large.", "The moments on neptunium are the spins alone, without the orbital moment, which opposes the spin and is usually as large or larger. The real moments on neptunium, and their order, may be quite different, and in many such metals they vanish.", "DFT can miss strong correlation in the 5f bands of neptunium, so the real states at the Fermi level may be quite different.", "r²SCAN can give a metal moments that are too large, or that the real one lacks, and can choose the wrong order."], "caution": "Some of these results are doubtful; see the notes after them.", "structure": {"cell": {"a": 8.779, "c": 5.072}, "sites": [["Np", "2a", 0, 0, 0], ["Cu", "8f", 0.25, 0.25, 0.25], ["Al", "8i", 0.3477, 0, 0], ["Al", "8j", 0.2803, 0.5, 0]], "relaxed_in": "r²SCAN", "starting_structure": "a calculated one from the Materials Project"}, "values": {"magnetic_order": "antiferromagnetic", "kind_of_order_is_decided_in_this_method": true, "net_moment_μB_per_formula_unit": 0.0, "site_moments_μB": {"Np": [3.68, -3.68]}, "with_spin_orbit": {"sizes_of_spin_moments_μB": {"Np": 3.51}}, "without_it_on_the_same_k_points": {"sizes_of_spin_moments_μB": {"Np": 3.68}}, "list_of_orders_from_another_structure_or_filling": [{"order": "the ground state's order (spins opposed in all of the Np–Np pairs at 5.06 Å and half at 6.70 Å)", "energy_meV_per_magnetic_atom": -289}, {"order": "spins opposed in none of the Np–Np pairs at 5.06 Å and half at 6.70 Å", "energy_meV_per_magnetic_atom": -121}, {"order": "spins opposed in none of the Np–Np pairs at 5.06 Å and all at 6.70 Å", "energy_meV_per_magnetic_atom": -48}, {"order": "parallel spins", "energy_meV_per_magnetic_atom": 0}]}, "ground_state": {"method": "r²SCAN", "program": "dft", "energy_above_hull_meV_per_atom": 0}, "notes_on_the_results": {"notes": ["By their coarse meshes of k-points, the list's energies can be several meV off.", "Spins are opposed in all of the Np–Np pairs at 5.07 Å and in half at 6.71 Å. The spins form alternating (101) layers, 4.4 Å apart.", "This is the lowest state found from four collinear starts. The list's distances and energies, per Np, are from rougher runs with fewer k-points, on the structure to which parallel spins first relaxed. With the two compared states relaxed and with the full k-points, this state lies 10.7 meV per Np below parallel spins.", "Parallel spins gain 295 meV per Np by a distortion that changes the crystal's symmetry, to which an opposed order led, and the comparison allows for that. Much of that gain may come from another filling of the f orbitals, and not from the atoms' moves.", "The list is from before parallel spins gained 295 meV per Np, so its differences hold much of that gain, and aren't couplings of the spins."]}}